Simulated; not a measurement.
{"formula": "C7H6N4S", "space_group": "P-1", "property": "electric field gradients and quadrupole couplings", "method": {"name": "r²SCAN+rVV10", "program": "dft", "known_error": "In our tests on 74 crystals, 83 quadrupole couplings of various elements lay typically 10% from the measured ones, and within 25% four times in five, though small ones can be far off."}, "notes": ["The gradients are for atoms at rest. Vzz is the tensor's principal value of largest size. A coupling is the size of eQVzz/h, for the isotope's tabulated quadrupole moment Q (Stone, IAEA, INDC(NDS)-0833, 2021). A site's number counts its element's sites in the structure's order.", "Our tests had no ²H, and no ¹⁴N in a molecule. Where water or a CH₃, NH₃ or NH₄ group turns, a measured coupling is an average, and can be far smaller.", "The remaining notes are on the crystal's structure and ground state.", "In a crystal of molecules, the gap in r²SCAN+rVV10 was typically 35 to 45% narrower than by G₀W₀ in our tests."], "caution": "Some of these results are doubtful; see the notes after them.", "values": {"sites": {"C1": {"Vzz_1e21_V_per_m2": 1.4, "asymmetry": 0.67}, "C2": {"Vzz_1e21_V_per_m2": -1.42, "asymmetry": 0.3}, "C3": {"Vzz_1e21_V_per_m2": 0.96, "asymmetry": 0.33}, "C4": {"Vzz_1e21_V_per_m2": -1.33, "asymmetry": 0.7}, "C5": {"Vzz_1e21_V_per_m2": 1.09, "asymmetry": 0.54}, "C6": {"Vzz_1e21_V_per_m2": -3.23, "asymmetry": 0.06}, "C7": {"Vzz_1e21_V_per_m2": 3.87, "asymmetry": 0.18}, "H1": {"Vzz_1e21_V_per_m2": 2.77, "asymmetry": 0.02, "isotope": "2H", "quadrupole_coupling_size_MHz": 0.192, "highest_NQR_line_MHz": 0.145}, "H2": {"Vzz_1e21_V_per_m2": 2.76, "asymmetry": 0.09, "isotope": "2H", "quadrupole_coupling_size_MHz": 0.191, "highest_NQR_line_MHz": 0.148}, "H3": {"Vzz_1e21_V_per_m2": 2.82, "asymmetry": 0.02, "isotope": "2H", "quadrupole_coupling_size_MHz": 0.195, "highest_NQR_line_MHz": 0.147}, "H4": {"Vzz_1e21_V_per_m2": 2.77, "asymmetry": 0.03, "isotope": "2H", "quadrupole_coupling_size_MHz": 0.191, "highest_NQR_line_MHz": 0.145}, "H5": {"Vzz_1e21_V_per_m2": 2.63, "asymmetry": 0.08, "isotope": "2H", "quadrupole_coupling_size_MHz": 0.182, "highest_NQR_line_MHz": 0.14}, "H6": {"Vzz_1e21_V_per_m2": 2.67, "asymmetry": 0.08, "isotope": "2H", "quadrupole_coupling_size_MHz": 0.185, "highest_NQR_line_MHz": 0.142}, "N1": {"Vzz_1e21_V_per_m2": -6.63, "asymmetry": 0.83, "Vzz_axis": "at 41° to its shortest bond (to C)", "isotope": "14N", "quadrupole_coupling_size_MHz": 3.28, "highest_NQR_line_MHz": 3.14}, "N2": {"Vzz_1e21_V_per_m2": -9.04, "asymmetry": 0.39, "Vzz_axis": "at 90° to its shortest bond (to C)", "isotope": "14N", "quadrupole_coupling_size_MHz": 4.47, "highest_NQR_line_MHz": 3.78}, "N3": {"Vzz_1e21_V_per_m2": -9.75, "asymmetry": 0.58, "Vzz_axis": "at 38° to its shortest bond (to C)", "isotope": "14N", "quadrupole_coupling_size_MHz": 4.82, "highest_NQR_line_MHz": 4.31}, "N4": {"Vzz_1e21_V_per_m2": -7.89, "asymmetry": 0.18, "Vzz_axis": "towards a neighbouring C", "isotope": "14N", "quadrupole_coupling_size_MHz": 3.9, "highest_NQR_line_MHz": 3.1}, "S": {"Vzz_1e21_V_per_m2": 21.1, "asymmetry": 0.38, "isotope": "33S", "quadrupole_coupling_size_MHz": 35.4, "highest_NQR_line_MHz": 18.1}}}, "structure": {"cell": {"a": 3.784, "b": 8.569, "c": 11.742, "alpha": 86.89, "beta": 89.66, "gamma": 83.25}, "sites": [["C", "2i", 0.0303, 0.249, 0.2408], ["C", "2i", 0.06, 0.6794, 0.6548], ["C", "2i", 0.0564, 0.0316, 0.8261], ["C", "2i", 0.0744, 0.9047, 0.7444], ["C", "2i", 0.1766, 0.3571, 0.1673], ["C", "2i", 0.3184, 0.3351, 0.0583], ["C", "2i", 0.3461, 0.7699, 0.472], ["H", "2i", 0.2175, 0.9245, 0.1527], ["H", "2i", 0.129, 0.7753, 0.4106], ["H", "2i", 0.186, 0.1303, 0.7905], ["H", "2i", 0.1898, 0.9892, 0.9062], ["H", "2i", 0.5013, 0.867, 0.452], ["H", "2i", 0.4867, 0.3425, 0.5318], ["N", "2i", 0.003, 0.4677, 0.357], ["N", "2i", 0.2064, 0.7864, 0.5861], ["N", "2i", 0.2135, 0.9222, 0.6412], ["N", "2i", 0.4435, 0.3145, 0.9692], ["S", "2i", 0.1757, 0.5296, 0.2375]], "relaxed_in": "r²SCAN+rVV10", "starting_structure": "a measured one from the Crystallography Open Database"}, "ground_state": {"method": "r²SCAN+rVV10", "program": "dft", "energy_above_hull_meV_per_atom": 306, "magnetic_order": "none"}, "notes_on_the_results": {"notes": ["By Löwdin's projections, N2's p orbital along the axis of Vzz holds 1.54 electrons, and the two across it 1.12 each on average; N3's p orbital along the axis of Vzz holds 1.54 electrons, and the two across it 1.10 each on average; N4's p orbital along the axis of Vzz holds 1.49 electrons, and the two across it 1.11 each on average. These counts move charge from anions to cations, so they compare only between sites with like neighbours, and to about 0.03 electron. In our tests such counts followed large changes of a gradient, but not always those of about 10%.", "Where the asymmetry is near 1, Vzz's sign and axis say little.", "The remaining notes are on the crystal's structure and ground state.", "Its volume ends 6% smaller and its cell's c ends 6% shorter than in the measured structure from which it began. The calculation leaves out thermal and zero-point expansion."]}, "run_times": {"this_property": ["r²SCAN+rVV10 single point with electric field gradients (36 atoms, 120 k-points): 20 s on 16 vCPUs (Intel Xeon).", "r²SCAN+rVV10 single point (36 atoms, 120 k-points): 49 s on 16 vCPUs (Intel Xeon).", "Together these used 18 vCPU-minutes."]}}